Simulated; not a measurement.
{"material": "amorphous SiO₂/largely crystalline HfO₂ with an oxide layer of 75% Sr and 25% Ba", "family": "dipole layers between amorphous silica and largely crystalline hafnia", "design": {"dopant": "Ba", "codopant": "Sr", "share": 75}, "added_cations_1e14_per_cm2": {"Ba": 1.81, "Sr": 5.44}, "method": "Learned potentials made this structure. NEP89 quenched the two films, and PET-MAD relaxed them, and then, with every mass set to 25 u, melted the middle of the stack at 5000 K, held it at 3200 K for 4.5 ps, cooled it to 1400 K in 9 ps and then to 100 K, and relaxed it. r²SCAN at 500 eV (PAW, Γ point, dipole correction) then relaxed it for up to 12 steps, towards 0.12 eV/Å. Atoms tagged 0 stayed where the potentials put them, and those tagged 2 moved as one body. The undoped stacks' and crystalline oxides' values were calculated beforehand in the DFT code, with the same PAW files. A threshold shift is the vacuum step of a blank, which is the same stack with a layer of HfO₂, less this stack's.", "check_against_measurements": "This method missed its check: for six elements, differences between mean shifts were 0.32 V off, where 0.25 was allowed and predicting no change gives 0.44. That supports a large change's direction, and not its size. The other quantities are unchecked. No measured shift was compared for Ba. Measured with Sr alone, in other stacks: the most negative of five caps of unknown dose (Kirsch et al., Applied Physics Letters, 2008), whose shifts were 0.25 to 0.6 V in size (Sivasubramani et al., VLSI Symposium 2007).", "limits": "There is no silicon channel, gate metal or fixed charge, and the layer was put at the interface by hand. The potentials have no explicit long-range electrostatics. PET-MAD's energies favour large dipoles more than r²SCAN's do, so it probably exaggerates differences between layers. The slab's free faces can set its gap. The melt's height is fixed by an assumed volume for each oxide, which the added thickness mostly repeats.", "note": "This is one small glass. Its step scatters from glass to glass by 0.6 to 1.2 V, depending on the layer, so only the mean of many is a prediction. A state's shares are as the DFT code divides it among the atoms, and another division would give other shares.", "zero_of_the_shifts": "The blank only adds HfO₂ to HfO₂, which should shift nothing, yet its vacuum step lies 0.26 ± 0.05 V from that of the stack with no layer, for an unknown cause. So the zero of these shifts is unsure by about that much, and those from the blank were mostly more negative than the measured ones.", "threshold_shift_of_all_cells_V": {"mean": -1.08, "standard_error": 0.088, "cells": 127, "mean_from_the_stack_with_no_layer": -0.823}, "r2SCAN": {"vacuum_step_hafnia_less_silica_eV": -0.772, "slab_gap_eV": 3.869, "highest_filled_state_shares": {"O": 0.9, "Si": 0.01, "Hf": 0.0, "Ba": 0.02, "Sr": 0.07}, "lowest_empty_state_shares": {"O": 0.4, "Si": 0.0, "Hf": 0.59, "Ba": 0.0, "Sr": 0.0}, "threshold_shift_V": -0.494, "largest_force_left_eV_per_angstrom": 0.114, "dopants": {"Ba": {"effective_coordination_number": 5.66, "oxygen_bond_angstrom": 2.676, "share_of_its_oxygens_on_Si": 0.75, "share_of_its_oxygens_on_Hf": 0.33}, "Sr": {"effective_coordination_number": 5.13, "oxygen_bond_angstrom": 2.543, "share_of_its_oxygens_on_Si": 0.78, "share_of_its_oxygens_on_Hf": 0.3}}, "Si_O_Si_bridges": 40, "oxygens_on_one_Si": 16, "O_O_bonds": 0}, "structure_from_the_learned_potentials": {"cell_angstrom": [10.5, 10.5, 29.0], "elements": "O O Si O O O O O O Si Si O Si Si Si O O O Si O O O Si O O O Si Si O O Si O O O Si O Si O O Si O O O O O Si O Si O Si Si O O Si Si Si O O O O O Si O O O O Si Si O O O O Hf O O Hf Hf O O Hf O O O Hf O O O O O O O O O Hf O O O Hf Hf O O Hf O Hf O O Hf O Hf O Hf O O O Hf O Hf Hf O O O O O Hf Hf O Hf Hf Hf Hf O O O O O O Hf O O O O Hf O O Ba O O O O Sr O Sr Sr Sr Sr Sr O Ba O O", "tags": "0111101110000010111110111110000101101110001000100110001101101110110101012112212111112221121122221122211112222121211112222211211211111122112222221111111111111111", "positions_angstrom": [[4.499, 5.243, 8.011], [1.861, 2.311, 9.659], [3.987, 2.525, 16.316], [9.542, 9.229, 12.276], [4.991, 8.396, 14.447], [5.368, 9.921, 7.841], [1.25, 5.339, 14.677], [0.641, 8.192, 14.026], [10.159, 7.938, 9.213], [0.792, 3.009, 8.662], [7.914, 2.068, 6.387], [8.447, 5.785, 8.52], [2.76, 0.124, 5.647], [0.438, 2.083, 5.877], [9.232, 6.748, 9.661], [2.792, 8.955, 5.233], [6.103, 6.308, 13.093], [1.032, 0.162, 12.615], [3.651, 8.246, 10.731], [10.131, 5.665, 10.586], [2.295, 8.324, 11.535], [0.823, 3.657, 5.492], [5.718, 7.914, 13.126], [5.89, 1.086, 9.832], [9.008, 3.941, 12.182], [7.761, 1.918, 11.399], [2.463, 3.157, 10.966], [3.788, 9.513, 8.034], [1.086, 4.467, 7.943], [6.609, 2.054, 5.382], [2.963, 7.455, 6.064], [5.484, 5.087, 10.656], [4.731, 3.863, 5.757], [5.916, 0.534, 12.56], [4.251, 5.384, 9.62], [4.02, 1.155, 5.228], [5.342, 5.054, 12.298], [1.521, 9.219, 16.484], [7.227, 8.56, 13.046], [8.201, 5.135, 7.063], [9.337, 1.757, 5.634], [6.716, 5.608, 6.494], [1.049, 3.781, 11.686], [8.079, 3.522, 7.091], [2.84, 0.066, 7.266], [6.01, 0.874, 8.256], [3.038, 4.463, 10.146], [5.057, 2.26, 5.914], [9.622, 5.495, 6.293], [10.092, 4.098, 10.986], [6.697, 0.695, 11.192], [3.342, 8.028, 7.541], [1.396, 0.926, 5.186], [5.08, 5.308, 6.482], [0.016, 9.812, 16.318], [7.752, 2.958, 12.621], [7.493, 1.018, 7.578], [3.32, 2.306, 11.928], [3.863, 5.156, 12.883], [1.676, 6.366, 6.081], [3.833, 6.913, 9.868], [8.132, 8.685, 11.692], [9.972, 3.197, 9.629], [4.261, 6.503, 5.684], [3.504, 9.507, 9.645], [8.171, 7.318, 10.823], [0.707, 5.04, 6.43], [0.179, 9.613, 13.461], [0.707, 1.94, 7.459], [4.471, 1.298, 15.447], [5.08, 1.998, 7.527], [7.552, 9.87, 10.754], [9.011, 4.66, 22.274], [5.478, 7.461, 20.003], [7.125, 10.252, 18.163], [3.76, 2.074, 23.38], [7.26, 2.074, 23.382], [5.524, 2.216, 19.904], [5.509, 6.023, 23.755], [2.173, 8.863, 18.408], [3.828, 7.657, 18.027], [7.156, 7.746, 18.116], [8.93, 7.459, 19.933], [8.836, 8.917, 18.472], [0.256, 8.797, 21.998], [9.012, 3.218, 23.804], [3.759, 8.796, 21.996], [3.958, 2.313, 17.988], [8.026, 2.426, 14.111], [3.764, 6.074, 21.796], [9.18, 4.346, 16.312], [10.292, 0.082, 17.794], [7.254, 8.795, 21.997], [9.004, 9.909, 22.282], [7.258, 6.076, 21.796], [9.005, 0.774, 23.754], [2.025, 4.901, 20.153], [0.282, 6.408, 19.719], [5.507, 9.913, 22.285], [7.264, 3.546, 21.988], [2.009, 3.216, 23.798], [0.196, 1.163, 19.573], [0.543, 5.224, 18.096], [5.583, 3.714, 18.455], [9.031, 4.958, 19.982], [0.26, 6.077, 21.795], [5.512, 4.662, 22.273], [5.508, 0.778, 23.761], [0.256, 7.32, 23.385], [1.898, 10.191, 19.985], [3.758, 7.32, 23.384], [3.843, 10.159, 18.23], [9.004, 8.464, 23.809], [5.501, 10.178, 20.183], [8.992, 3.776, 18.239], [3.742, 4.919, 18.196], [7.241, 6.328, 19.666], [0.258, 2.073, 23.378], [2.007, 6.021, 23.751], [3.762, 3.545, 21.986], [2.008, 0.774, 23.752], [0.256, 0.826, 21.795], [5.524, 4.929, 20.13], [7.288, 1.148, 19.647], [7.254, 7.32, 23.386], [7.29, 2.552, 18.045], [1.981, 3.73, 18.374], [2.007, 9.908, 22.28], [5.498, 8.905, 18.601], [3.76, 6.277, 19.696], [2.102, 7.436, 19.925], [9.015, 2.241, 19.853], [2.045, 2.202, 19.75], [0.251, 7.95, 18.355], [3.766, 0.826, 21.797], [2.007, 8.463, 23.807], [3.787, 1.052, 19.681], [0.238, 2.65, 18.047], [7.255, 0.826, 21.798], [0.26, 3.546, 21.984], [5.505, 8.467, 23.814], [2.011, 4.66, 22.273], [9.008, 6.023, 23.753], [5.51, 3.22, 23.799], [3.445, 0.17, 13.303], [5.143, 3.723, 16.297], [7.132, 5.06, 18.074], [9.219, 8.812, 16.406], [2.488, 3.191, 16.228], [7.119, 4.484, 15.245], [10.29, 0.068, 14.869], [10.407, 6.637, 16.029], [0.764, 9.81, 10.271], [6.745, 0.287, 14.797], [0.348, 3.153, 14.864], [1.5, 6.276, 12.506], [6.373, 3.852, 12.785], [3.517, 5.934, 15.445], [9.028, 10.214, 20.087], [4.927, 8.37, 11.744]]}, "structure_after_r2SCAN": {"cell_angstrom": [10.5, 10.5, 29.0], "elements": "O O Si O O O O O O Si Si O Si Si Si O O O Si O O O Si O O O Si Si O O Si O O O Si O Si O O Si O O O O O Si O Si O Si Si O O Si Si Si O O O O O Si O O O O Si Si O O O O Hf O O Hf Hf O O Hf O O O Hf O O O O O O O O O Hf O O O Hf Hf O O Hf O Hf O O Hf O Hf O Hf O O O Hf O Hf Hf O O O O O Hf Hf O Hf Hf Hf Hf O O O O O O Hf O O O O Hf O O Ba O O O O Sr O Sr Sr Sr Sr Sr O Ba O O", "tags": "0111101110000010111110111110000101101110001000100110001101101110110101012112212111112221121122221122211112222121211112222211211211111122112222221111111111111111", "positions_angstrom": [[4.499, 5.243, 8.011], [1.849, 2.284, 9.652], [3.902, 2.478, 15.947], [9.472, 9.474, 11.895], [5.093, 8.337, 14.362], [5.368, 9.921, 7.841], [1.22, 5.386, 14.375], [0.403, 8.251, 13.667], [10.24, 7.893, 9.152], [0.792, 3.009, 8.662], [7.914, 2.068, 6.387], [8.447, 5.785, 8.52], [2.76, 0.124, 5.647], [0.438, 2.083, 5.877], [9.27, 6.741, 9.605], [2.792, 8.955, 5.233], [6.216, 6.254, 13.017], [1.035, 0.239, 12.364], [3.685, 8.227, 10.718], [10.122, 5.647, 10.554], [2.377, 8.431, 11.575], [0.823, 3.657, 5.492], [5.828, 7.867, 13.043], [5.8, 1.16, 9.812], [8.994, 3.874, 12.122], [7.78, 1.816, 11.296], [2.462, 3.118, 10.959], [3.788, 9.513, 8.034], [1.086, 4.467, 7.943], [6.609, 2.054, 5.382], [2.963, 7.455, 6.064], [5.536, 5.174, 10.534], [4.731, 3.863, 5.757], [5.914, 0.484, 12.511], [4.222, 5.38, 9.597], [4.02, 1.155, 5.228], [5.397, 5.065, 12.165], [1.419, 9.275, 16.062], [7.316, 8.546, 12.917], [8.201, 5.135, 7.063], [9.337, 1.757, 5.634], [6.716, 5.608, 6.494], [1.032, 3.762, 11.638], [8.079, 3.522, 7.091], [2.84, 0.066, 7.266], [6.01, 0.874, 8.256], [3.065, 4.393, 10.121], [5.057, 2.26, 5.914], [9.622, 5.495, 6.293], [10.076, 4.079, 10.941], [6.63, 0.665, 11.119], [3.342, 8.028, 7.541], [1.396, 0.926, 5.186], [5.08, 5.308, 6.482], [-0.102, 9.828, 15.916], [7.721, 2.874, 12.5], [7.493, 1.018, 7.578], [3.297, 2.297, 11.96], [3.915, 5.218, 12.71], [1.676, 6.366, 6.081], [3.659, 6.866, 9.872], [8.092, 8.734, 11.491], [9.952, 3.186, 9.588], [4.261, 6.503, 5.684], [3.542, 9.494, 9.639], [8.187, 7.331, 10.706], [0.707, 5.04, 6.43], [0.077, 9.722, 13.135], [0.707, 1.94, 7.459], [4.458, 1.199, 15.221], [5.08, 1.998, 7.527], [7.332, 9.802, 10.549], [8.904, 4.617, 21.823], [5.369, 7.428, 19.537], [7.009, 10.224, 17.664], [3.652, 2.03, 22.928], [7.152, 2.031, 22.93], [5.432, 2.169, 19.483], [5.401, 5.98, 23.304], [2.064, 8.839, 17.969], [3.704, 7.62, 17.574], [7.06, 7.705, 17.67], [8.828, 7.417, 19.487], [8.733, 8.878, 18.041], [0.148, 8.754, 21.547], [8.905, 3.175, 23.352], [3.652, 8.753, 21.544], [3.831, 2.31, 17.62], [7.957, 2.368, 13.992], [3.656, 6.031, 21.345], [9.126, 4.323, 15.923], [10.161, 0.059, 17.401], [7.146, 8.752, 21.546], [8.896, 9.866, 21.83], [7.15, 6.033, 21.345], [8.897, 0.731, 23.303], [1.92, 4.868, 19.714], [0.183, 6.372, 19.268], [5.4, 9.87, 21.833], [7.156, 3.503, 21.537], [1.901, 3.173, 23.346], [0.095, 1.138, 19.159], [0.455, 5.186, 17.666], [5.488, 3.665, 18.052], [8.927, 4.92, 19.545], [0.152, 6.034, 21.344], [5.404, 4.619, 21.822], [5.401, 0.734, 23.309], [0.149, 7.276, 22.933], [1.787, 10.152, 19.544], [3.65, 7.277, 22.933], [3.73, 10.127, 17.799], [8.896, 8.421, 23.358], [5.419, 10.13, 19.719], [8.911, 3.73, 17.821], [3.641, 4.888, 17.778], [7.136, 6.294, 19.22], [0.15, 2.03, 22.927], [1.9, 5.978, 23.3], [3.654, 3.502, 21.535], [1.9, 0.731, 23.3], [0.148, 0.782, 21.344], [5.425, 4.899, 19.692], [7.184, 1.095, 19.195], [7.147, 7.277, 22.934], [7.197, 2.506, 17.607], [1.881, 3.679, 17.956], [1.9, 9.865, 21.828], [5.387, 8.866, 18.125], [3.648, 6.252, 19.255], [1.99, 7.411, 19.48], [8.906, 2.198, 19.428], [1.941, 2.166, 19.346], [0.141, 7.911, 17.89], [3.658, 0.782, 21.346], [1.9, 8.42, 23.356], [3.68, 1.011, 19.249], [0.146, 2.606, 17.633], [7.148, 0.783, 21.347], [0.152, 3.503, 21.533], [5.397, 8.424, 23.362], [1.904, 4.617, 21.822], [8.9, 5.98, 23.302], [5.403, 3.177, 23.348], [3.436, 0.058, 13.183], [5.035, 3.684, 15.919], [7.029, 5.017, 17.633], [9.09, 8.841, 15.973], [2.399, 3.103, 15.812], [7.038, 4.516, 14.985], [10.156, 0.161, 14.52], [10.227, 6.619, 15.581], [0.852, 9.857, 10.082], [6.802, 0.27, 14.797], [0.297, 3.156, 14.441], [1.512, 6.32, 12.256], [6.353, 3.788, 12.578], [3.481, 5.93, 15.217], [8.893, 10.17, 19.649], [5.02, 8.257, 11.65]]}, "run_times": ["melt and quench of 2 cells with the learned potential PET-MAD, 64 runs (160 atoms): 2,636 to 7,212 s each on 4 vCPUs (AMD EPYC, Intel Xeon).", "r²SCAN relaxation, 127 runs (160 atoms): 93 to 1,221 s each on 16 vCPUs (AMD EPYC, Intel Xeon).", "HSE06 single point, 4 runs (160 atoms): 686 to 1,504 s each on 16 vCPUs (AMD EPYC, Intel Xeon)."]}